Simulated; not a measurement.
{"formula": "P2S3", "space_group": "Pmn2_1", "property": "refractive index and optical absorption", "method": {"name": "r²SCAN+rVV10 by independent particles, moved to HSE06's gap, without excitons, local fields, phonons or spin–orbit coupling", "program": "dft", "known_error": "In our tests on 54 crystals with direct gaps over 1.2 eV, it missed the refractive index measured below the gap by 3% on average, while Abbe numbers were about a quarter too high, and absorption near the edge was often only half the measured."}, "notes": ["Local fields would lower the index and the absorption most for light polarised perpendicular to its layers. In our tests on four layered semiconductors, that index less the one within the layers was 0.2 to 0.6 too high, so a large birefringence may be half the real one, and a small one many times too small or of the wrong sign.", "The onsets share the error of HSE06's gap. In our tests on 150 semiconductors to which it gave 1 to 4 eV, HSE06 missed the measured gap by 0.3 eV on average, and was up to about 1 eV too narrow in ionic ones.", "Coordinates of k are in the reciprocal axes of the conventional cell.", "The remaining notes are on the crystal's structure and ground state.", "The gap in r²SCAN+rVV10 is typically 20 to 30% too narrow, by our tests."], "structure": {"cell": {"a": 10.699, "b": 5.223, "c": 4.431}, "sites": [["P", "4b", 0.1432, 0.111, 0], ["S", "2a", 0, 0.9267, 0.2609], ["S", "4b", 0.2206, 0.7659, 0.8168]], "relaxed_in": "r²SCAN+rVV10", "starting_structure": "a calculated one from the Alexandria database"}, "values": {"refractive_index_at_long_wavelengths": 2.39, "electronic_permittivity": 5.71, "refractive_index_at_589_nm": 2.53, "refractive_index_at_589_nm_by_polarisation": {"along a": 2.71, "along b": 2.31, "along c": 2.55}, "birefringence_at_long_wavelengths": 0.339, "birefringence_at_589_nm": 0.401, "abbe_number": 13, "onset_of_direct_absorption_at_1_per_μm_eV": 3.3, "onset_above_band_gap_eV": 0.11, "onset_of_direct_absorption_at_10_per_μm_eV": 3.63, "direct_absorption_at_589_nm_per_μm": 0, "efficiency_of_an_ideal_solar_cell_0.5_μm_thick_by_direct_absorption_percent": 2.2}, "ground_state": {"method": "r²SCAN+rVV10", "program": "dft", "energy_above_hull_meV_per_atom": 43, "magnetic_order": "none"}, "notes_on_the_results": {"notes": ["Every transition is moved up by 0.72 eV, which makes the least direct gap 3.30 eV, as in HSE06. The band gap in HSE06 is 3.20 eV, and without phonons nothing is absorbed between the two.", "The transition across r²SCAN+rVV10's least direct gap, at a point near k = (0.13, 0.29, 0), is allowed: its Kane energy 2|p|²/m is 1.19 eV, as a mean over polarisations (0.09 along a, 1.3 along b and 2.1 along c).", "The polarisations' onsets lie close together: their spread, from where one reaches 1 per μm to where all do, is 0.04 eV.", "Up to 10 eV, the mean ε₂, smoothed by 0.1 eV, has peaks of 9.0 at 5.0 eV, 9.1 at 5.5 eV and 8.0 at 9.1 eV.", "Sunlight (AM1.5G) offers 1.1 mA/cm² above the band gap of 3.20 eV, of which a film 500 nm thick on a mirror, with no reflection at its front, absorbs 0.8 by direct transitions. With only the radiative loss of a perfect absorber with that gap, a film's efficiency would be 2.2%.", "The remaining notes are on the crystal's structure and ground state.", "Another structure of this formula, one from the Materials Project in space group P2_1/c, made of separate P₄S₆ molecules, lies 33 meV per atom below the crystal."]}, "run_times": {"this_property": ["HSE06 single point with band energies (10 atoms, 75 k-points, bands at 11 k-points): 26 s on 16 vCPUs (AMD EPYC).", "r²SCAN+rVV10 single point with independent-particle optics (10 atoms, 64 k-points, 74 bands, k·p interpolation between the k-points): 34 s on 4 vCPUs (AMD EPYC).", "r²SCAN+rVV10 single point with independent-particle optics (10 atoms, 64 k-points, 1 k-point for the optics, 21 empty bands): 22 s on 4 vCPUs (AMD EPYC).", "Together these used 11 vCPU-minutes."]}}